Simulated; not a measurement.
{"material": "amorphous SiO₂/largely crystalline HfO₂ with an oxide layer of Y", "family": "dipole layers between amorphous silica and largely crystalline hafnia", "design": {"dopant": "Y", "codopant": null, "share": 50}, "added_cations_1e14_per_cm2": {"Y": 7.26}, "method": "Learned potentials made this structure. NEP89 quenched the two films, and PET-MAD relaxed them, and then, with every mass set to 25 u, melted the middle of the stack at 5000 K, held it at 3200 K for 4.5 ps, cooled it to 1400 K in 9 ps and then to 100 K, and relaxed it. r²SCAN at 500 eV (PAW, Γ point, dipole correction) then relaxed it for up to 12 steps, towards 0.12 eV/Å. Atoms tagged 0 stayed where the potentials put them, and those tagged 2 moved as one body. The undoped stacks' and crystalline oxides' values were calculated beforehand in the DFT code, with the same PAW files. A threshold shift is the vacuum step of a blank, which is the same stack with a layer of HfO₂, less this stack's.", "check_against_measurements": "This method missed its check: for six elements, differences between mean shifts were 0.32 V off, where 0.25 was allowed and predicting no change gives 0.44. That supports a large change's direction, and not its size. The other quantities are unchecked. Measured with Y alone, in other stacks: −0.14 V for 0.1 nm of its oxide, and −0.22 V for 0.7 nm (Zheng et al., IEEE Transactions on Electron Devices, 2022).", "limits": "There is no silicon channel, gate metal or fixed charge, and the layer was put at the interface by hand. The potentials have no explicit long-range electrostatics. PET-MAD's energies favour large dipoles more than r²SCAN's do, so it probably exaggerates differences between layers. The slab's free faces can set its gap. The melt's height is fixed by an assumed volume for each oxide, which the added thickness mostly repeats.", "note": "This is one small glass. Its step scatters from glass to glass by 0.6 to 1.2 V, depending on the layer, so only the mean of many is a prediction. A state's shares are as the DFT code divides it among the atoms, and another division would give other shares.", "zero_of_the_shifts": "The blank only adds HfO₂ to HfO₂, which should shift nothing, yet its vacuum step lies 0.26 ± 0.05 V from that of the stack with no layer, for an unknown cause. So the zero of these shifts is unsure by about that much, and those from the blank were mostly more negative than the measured ones.", "threshold_shift_of_all_cells_V": {"mean": -0.468, "standard_error": 0.07, "cells": 128, "mean_from_the_stack_with_no_layer": -0.203}, "r2SCAN": {"vacuum_step_hafnia_less_silica_eV": -1.434, "slab_gap_eV": 3.568, "highest_filled_state_shares": {"O": 0.94, "Si": 0.01, "Hf": 0.0, "Y": 0.05}, "lowest_empty_state_shares": {"O": 0.4, "Si": 0.0, "Hf": 0.6, "Y": 0.0}, "threshold_shift_V": -0.268, "largest_force_left_eV_per_angstrom": 0.08, "dopants": {"Y": {"effective_coordination_number": 4.98, "oxygen_bond_angstrom": 2.248, "share_of_its_oxygens_on_Si": 0.49, "share_of_its_oxygens_on_Hf": 0.6}}, "Si_O_Si_bridges": 40, "oxygens_on_one_Si": 16, "O_O_bonds": 0}, "structure_from_the_learned_potentials": {"cell_angstrom": [10.5, 10.5, 29.0], "elements": "O O O O O Si Si Si Si O Si Si O O O O O O O O Si Si O O Si Si O O O O Si O O Si Si O O Si O O Si Si Si Si O Si O O O O O O Si Si O O O Si O O O O O Si O O O O O Si O O Hf O Hf Hf Hf Hf O O O O O O O O O O O Hf O O O O O O O O O O O O O O Hf Hf Hf O O O O O Hf Hf Hf O O O O O Hf Hf Hf Hf Hf Hf O Hf O Hf Hf O O O O O Hf Hf O O Hf O O O O O O O Y O Y O O O Y O Y Y O Y Y O O Y", "tags": "01101001111001001110010101100011110000111111101110000111000000000011100122111121112121122122212112121221121221212121121212212222112211112122211211111111111111111111", "positions_angstrom": [[1.5, 6.109, 8.503], [2.632, 2.466, 14.905], [1.25, 8.401, 9.457], [9.453, 1.032, 5.176], [10.318, 8.656, 13.487], [4.208, 8.184, 6.182], [9.647, 2.476, 5.971], [9.456, 5.592, 11.012], [1.116, 9.341, 12.801], [3.606, 9.441, 10.331], [7.297, 3.807, 9.444], [3.072, 6.487, 8.37], [7.533, 4.379, 7.873], [2.756, 4.14, 12.222], [8.498, 3.562, 5.558], [2.8, 2.696, 7.496], [2.04, 1.29, 9.678], [0.533, 3.551, 13.64], [5.951, 7.072, 11.275], [9.347, 2.106, 7.534], [7.524, 4.675, 6.286], [1.185, 3.78, 12.14], [7.769, 8.031, 7.615], [4.413, 10.038, 16.131], [6.704, 9.218, 7.645], [0.362, 7.198, 8.804], [6.563, 8.235, 14.093], [3.265, 4.152, 5.411], [8.193, 6.123, 5.902], [9.105, 8.671, 5.375], [1.336, 3.506, 15.063], [7.886, 10.157, 10.957], [9.841, 0.733, 9.533], [7.187, 1.102, 10.952], [9.963, 10.041, 5.688], [0.976, 9.902, 5.168], [5.645, 8.907, 6.46], [2.952, 1.328, 8.36], [5.584, 0.644, 10.935], [2.053, 4.891, 15.416], [5.838, 6.796, 14.502], [2.544, 8.24, 10.482], [0.626, 1.095, 10.504], [6.629, 2.549, 13.522], [0.382, 5.071, 11.49], [2.338, 2.895, 5.939], [6.727, 8.405, 18.1], [3.374, 6.852, 9.966], [5.877, 4.261, 9.985], [3.351, 7.867, 7.535], [0.69, 3.065, 5.807], [9.98, 10.101, 7.31], [4.397, 5.188, 6.049], [4.884, 10.249, 9.806], [5.947, 9.157, 9.103], [5.626, 3.732, 13.113], [5.934, 4.643, 5.846], [2.359, 10.478, 5.783], [3.961, 5.355, 7.618], [3.424, 9.337, 5.362], [2.252, 0.192, 7.416], [2.692, 1.472, 5.189], [4.458, 0.77, 8.624], [8.807, 7.499, 6.508], [10.143, 7.243, 7.371], [4.354, 6.725, 5.434], [9.672, 6.789, 9.842], [7.457, 2.148, 9.673], [7.517, 1.968, 12.286], [9.003, 0.622, 8.092], [7.481, 0.161, 7.662], [1.989, 8.155, 11.977], [3.87, 5.028, 23.403], [5.02, 3.278, 23.828], [7.906, 8.345, 19.66], [7.57, 4.607, 16.111], [5.902, 10.046, 14.877], [7.975, 5.001, 19.757], [10.27, 3.287, 23.832], [5.402, 6.883, 16.076], [7.126, 5.786, 14.468], [1.371, 3.211, 20.134], [2.578, 3.285, 23.778], [0.365, 2.811, 16.16], [5.34, 5.029, 22.014], [9.196, 3.386, 19.808], [9.165, 6.539, 19.465], [5.339, 8.53, 22.011], [10.266, 10.286, 23.827], [0.115, 3.116, 18.277], [7.825, 10.285, 23.777], [7.867, 8.534, 21.82], [5.341, 1.532, 22.009], [1.475, 1.516, 18.151], [2.575, 10.282, 23.774], [1.318, 10.278, 20.136], [5.568, 3.886, 16.307], [2.619, 1.537, 21.819], [8.79, 3.504, 17.228], [2.617, 8.536, 21.815], [9.354, 1.205, 18.395], [5.017, 10.281, 23.824], [5.015, 6.779, 23.826], [8.71, 6.504, 12.12], [5.244, 3.316, 18.292], [1.205, 10.287, 22.301], [2.651, 8.654, 19.694], [7.868, 5.033, 21.822], [10.266, 6.783, 23.828], [6.625, 1.738, 18.16], [7.823, 6.787, 23.777], [7.698, 2.954, 14.748], [6.459, 3.281, 22.302], [7.876, 1.705, 19.683], [1.209, 3.287, 22.303], [3.901, 10.355, 19.805], [6.612, 6.714, 20.161], [7.87, 1.536, 21.821], [7.055, 10.284, 20.076], [7.827, 3.284, 23.779], [5.483, 6.772, 18.035], [3.868, 8.53, 23.4], [9.118, 8.534, 23.405], [2.54, 4.911, 19.662], [6.455, 6.781, 22.303], [9.121, 5.033, 23.406], [2.574, 6.786, 23.77], [3.873, 1.531, 23.403], [1.774, 6.792, 20.131], [2.85, 1.572, 19.651], [6.456, 10.282, 22.302], [0.09, 8.536, 22.015], [3.891, 3.296, 19.905], [6.601, 3.344, 20.133], [9.436, 8.85, 18.532], [4.065, 1.738, 17.927], [9.122, 1.536, 23.406], [0.303, 10.236, 18.211], [0.091, 1.54, 22.015], [2.619, 5.031, 21.817], [1.204, 6.785, 22.299], [5.732, 1.278, 14.024], [4.122, 5.266, 18.436], [0.089, 5.035, 22.013], [4.194, 8.095, 18.66], [9.124, 6.23, 16.154], [1.542, 8.616, 17.971], [0.728, 10.4, 11.593], [4.028, 4.229, 14.665], [7.356, 10.438, 16.013], [8.87, 7.269, 14.178], [1.034, 4.915, 18.239], [8.525, 4.489, 10.307], [4.604, 6.206, 13.686], [8.906, 1.482, 16.076], [0.574, 2.52, 11.277], [0.02, 6.862, 17.776], [7.593, 8.028, 10.718], [6.869, 5.149, 18.052], [2.352, 0.497, 15.696], [5.399, 10.295, 18.164], [2.08, 10.027, 13.883], [0.178, 0.031, 16.261], [4.798, 5.303, 11.53]]}, "structure_after_r2SCAN": {"cell_angstrom": [10.5, 10.5, 29.0], "elements": "O O O O O Si Si Si Si O Si Si O O O O O O O O Si Si O O Si Si O O O O Si O O Si Si O O Si O O Si Si Si Si O Si O O O O O O Si Si O O O Si O O O O O Si O O O O O Si O O Hf O Hf Hf Hf Hf O O O O O O O O O O O Hf O O O O O O O O O O O O O O Hf Hf Hf O O O O O Hf Hf Hf O O O O O Hf Hf Hf Hf Hf Hf O Hf O Hf Hf O O O O O Hf Hf O O Hf O O O O O O O Y O Y O O O Y O Y Y O Y Y O O Y", "tags": "01101001111001001110010101100011110000111111101110000111000000000011100122111121112121122122212112121221121221212121121212212222112211112122211211111111111111111111", "positions_angstrom": [[1.5, 6.109, 8.503], [2.369, 2.526, 14.8], [1.234, 8.403, 9.45], [9.453, 1.032, 5.176], [10.225, 8.66, 13.373], [4.208, 8.184, 6.182], [9.647, 2.476, 5.971], [9.411, 5.601, 10.966], [1.066, 9.329, 12.768], [3.6, 9.432, 10.334], [7.271, 3.791, 9.412], [3.072, 6.487, 8.37], [7.533, 4.379, 7.873], [2.666, 4.137, 12.229], [8.498, 3.562, 5.558], [2.8, 2.696, 7.496], [2.043, 1.297, 9.678], [0.333, 3.664, 13.525], [5.982, 7.042, 11.122], [9.347, 2.106, 7.534], [7.524, 4.675, 6.286], [1.092, 3.812, 12.072], [7.769, 8.031, 7.615], [4.242, 10.099, 15.971], [6.704, 9.218, 7.645], [0.356, 7.192, 8.8], [6.356, 8.315, 13.891], [3.265, 4.152, 5.411], [8.193, 6.123, 5.902], [9.105, 8.671, 5.375], [1.109, 3.601, 14.962], [7.883, 10.179, 10.921], [9.842, 0.724, 9.522], [7.162, 1.11, 10.902], [9.963, 10.041, 5.688], [0.976, 9.902, 5.168], [5.645, 8.907, 6.46], [2.952, 1.328, 8.36], [5.567, 0.64, 10.919], [1.871, 4.965, 15.288], [5.643, 6.875, 14.304], [2.521, 8.245, 10.478], [0.62, 1.096, 10.484], [6.464, 2.611, 13.375], [0.372, 5.091, 11.331], [2.338, 2.895, 5.939], [6.465, 8.452, 17.874], [3.356, 6.858, 9.962], [5.825, 4.211, 9.892], [3.351, 7.867, 7.535], [0.69, 3.065, 5.807], [9.98, 10.101, 7.31], [4.397, 5.188, 6.049], [4.871, 10.239, 9.796], [5.934, 9.157, 9.091], [5.501, 3.803, 12.93], [5.934, 4.643, 5.846], [2.359, 10.478, 5.783], [3.961, 5.355, 7.618], [3.424, 9.337, 5.362], [2.252, 0.192, 7.416], [2.692, 1.472, 5.189], [4.458, 0.77, 8.624], [8.807, 7.499, 6.508], [10.143, 7.243, 7.371], [4.354, 6.725, 5.434], [9.628, 6.798, 9.799], [7.445, 2.134, 9.616], [7.443, 2.014, 12.219], [9.003, 0.622, 8.092], [7.481, 0.161, 7.662], [1.966, 8.151, 11.968], [3.518, 5.084, 23.183], [4.668, 3.333, 23.608], [7.608, 8.391, 19.444], [7.296, 4.685, 15.942], [5.687, 10.117, 14.681], [7.654, 5.051, 19.542], [9.918, 3.342, 23.612], [5.168, 6.945, 15.868], [6.944, 5.884, 14.305], [1.057, 3.268, 19.935], [2.226, 3.34, 23.559], [0.083, 2.957, 16.03], [4.988, 5.084, 21.794], [8.877, 3.444, 19.646], [8.848, 6.587, 19.281], [4.987, 8.586, 21.792], [9.914, 10.341, 23.607], [-0.187, 3.182, 18.115], [7.472, 10.34, 23.557], [7.514, 8.589, 21.6], [4.989, 1.587, 21.789], [1.181, 1.58, 17.949], [2.223, 10.337, 23.554], [0.998, 10.342, 19.929], [5.286, 3.934, 16.094], [2.267, 1.592, 21.599], [8.48, 3.584, 17.098], [2.265, 8.591, 21.595], [9.063, 1.27, 18.218], [4.665, 10.336, 23.604], [4.662, 6.834, 23.607], [8.686, 6.507, 12.083], [4.928, 3.359, 18.056], [0.853, 10.342, 22.081], [2.354, 8.728, 19.483], [7.516, 5.088, 21.602], [9.914, 6.838, 23.608], [6.324, 1.794, 17.938], [7.471, 6.842, 23.558], [7.481, 3.044, 14.616], [6.106, 3.336, 22.082], [7.557, 1.772, 19.464], [0.856, 3.342, 22.084], [3.592, 10.423, 19.626], [6.284, 6.772, 19.94], [7.518, 1.592, 21.601], [6.746, 10.338, 19.855], [7.475, 3.34, 23.559], [5.183, 6.838, 17.828], [3.515, 8.585, 23.18], [8.766, 8.589, 23.185], [2.243, 4.972, 19.451], [6.102, 6.836, 22.083], [8.769, 5.088, 23.186], [2.221, 6.841, 23.55], [3.521, 1.586, 23.183], [1.444, 6.863, 19.888], [2.538, 1.631, 19.451], [6.104, 10.337, 22.082], [-0.263, 8.591, 21.795], [3.574, 3.348, 19.688], [6.267, 3.406, 19.91], [9.172, 8.904, 18.369], [3.75, 1.772, 17.712], [8.769, 1.591, 23.186], [0.004, 10.308, 17.994], [-0.261, 1.595, 21.796], [2.266, 5.086, 21.597], [0.851, 6.84, 22.079], [5.525, 1.363, 13.851], [3.831, 5.335, 18.252], [-0.263, 5.09, 21.793], [3.922, 8.179, 18.476], [8.907, 6.308, 16.046], [1.295, 8.732, 17.744], [0.735, 10.406, 11.567], [3.775, 4.278, 14.387], [7.174, 10.476, 15.772], [8.708, 7.358, 14.106], [0.75, 4.967, 18.054], [8.467, 4.486, 10.302], [4.431, 6.274, 13.466], [8.655, 1.563, 15.893], [0.53, 2.524, 11.236], [-0.209, 6.939, 17.654], [7.609, 8.046, 10.642], [6.554, 5.22, 17.845], [2.178, 0.575, 15.646], [5.116, 10.333, 18.0], [2.002, 10.003, 13.874], [-0.088, 0.144, 16.06], [4.768, 5.332, 11.372]]}, "run_times": ["melt and quench of 2 cells with the learned potential PET-MAD, 64 runs (164 atoms): 2,638 to 8,267 s each on 4 vCPUs (AMD EPYC, Intel Xeon).", "r²SCAN relaxation, 128 runs (164 atoms): 107 to 719 s each on 16 vCPUs (AMD EPYC, Intel Xeon).", "HSE06 single point, 4 runs (164 atoms): 399 to 619 s each on 16 vCPUs (AMD EPYC, Intel Xeon)."]}